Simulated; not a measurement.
{"formula": "FrAuNpSe3", "space_group": "Cmcm", "property": "Mössbauer parameters", "of": {"nucleus": "237Np"}, "method": {"name": "r²SCAN+rVV10", "program": "dft", "known_error": "In our tests its isomer shifts missed 6 measured ones by 6 mm/s on average, of a range of 92."}, "notes": ["The parameters are for atoms at rest. They are calculated with harder PAW data than usual. Velocities are for the γ ray of 59.54 keV. The coupling is eQVzz, for the ground level's tabulated quadrupole moment Q of +3886 mb (Stone, IAEA, INDC(NDS)-0833, 2021).", "The isomer shift is against NpAl₂, from the density at the nucleus by a straight line that is fitted to the measured shifts of 6 sites. So few sites, of which only one is in a metal, make the known error itself unsure. The one of Np(VI) was missed by 16 mm/s when it was left out of the fit. We haven't compared this nucleus's calculated couplings with measured ones.", "Spin–orbit coupling is left out, which can move the gradients at and beside Au and Np. In our tests it moved some heavy elements' by next to nothing, and Bi's in Bi₂Se₃ by over half.", "The gradients are those of the magnetic state, whose order, uneven filling of the orbitals or slight distortion can give a site a gradient or an asymmetry that the structure's symmetry forbids.", "The remaining notes are on the crystal's structure and ground state.", "Nearly all the compounds of Fr from which the hull is built are copies of like elements' compounds, so a missing competing phase is likelier than usual.", "A partly filled 5f shell has several states in r²SCAN, and a calculation can end in one that is up to 0.1 eV per atom above the lowest, with another gap and another ranking of the magnetic orders.", "The ground state's moments on neptunium are the spins alone, without the orbital moments that spin–orbit coupling brings. The real moments on neptunium, and their order, may be quite different, or they may vanish.", "r²SCAN puts the filled 5f levels of neptunium too high and the empty ones too low, so the real gap may be much wider than r²SCAN's.", "r²SCAN+rVV10 can choose the wrong magnetic order, or give one to a crystal that really has none."], "caution": "The crystal's structure or ground state is in some doubt; see the notes after the results.", "structure": {"cell": {"a": 4.203, "b": 16.094, "c": 10.723}, "sites": [["Fr", "4c", 0, 0.2534, 0.25], ["Au", "4c", 0, 0.5427, 0.25], ["Np", "4a", 0, 0, 0], ["Se", "4c", 0, 0.9407, 0.25], ["Se", "8f", 0, 0.3816, 0.5405]], "relaxed_in": "r²SCAN+rVV10", "starting_structure": "a guess, made by putting other elements into another crystal's structure, with its cell estimated from like compounds, by learned potentials and a fit to DFT's volumes"}, "values": {"sites": {"Np": {"isomer_shift_mm_per_s": 5, "quadrupole_coupling_mm_per_s": null}}}, "ground_state": {"method": "r²SCAN+rVV10", "program": "dft", "energy_above_hull_meV_per_atom": 0, "magnetic_order": "ferromagnetic", "kind_of_order_is_decided_in_this_method": false}, "notes_on_the_results": {"notes": ["At Np the calculation gives a quadrupole coupling eQVzz of +18.69 mm/s, from Vzz = +9.55 at 49° to its shortest bond (to Se) and η = 0.29, with Vzz in 10²¹ V/m².", "No quadrupole coupling is given as a value, since the f shell may be partly filled, and this calculation can't be relied on for which of its orbitals are filled.", "No hyperfine field is given, since at Np it usually comes mostly from the 5f electrons' orbital moment, which needs spin–orbit coupling.", "The remaining notes are on the crystal's structure and ground state.", "The magnetic order is undecided, since the states that were compared may fill their orbitals differently."]}, "run_times": {"this_property": ["r²SCAN+rVV10 single point with electric field gradients (12 atoms, 120 k-points, spin-polarised, 800 eV cutoff): 18 min on 16 vCPUs (Intel Xeon)."]}}